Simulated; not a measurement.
{"formula": "LiTlHPO3", "space_group": "C2", "property": "point defect", "of": {"defect": "S on O's site", "site": ["O", "4c", 0.1494, 0.5633, 0.5871]}, "method": {"name": "HSE06 supercell at one k-point, with the atoms held where r²SCAN+rVV10 left them after a search in PBEsol, and corrected for its size", "program": "VASP 6.6.1, with our DFT code for the band gap and the permittivities, and pydefect 0.10.1 for the correction", "known_error": "This sort of defect wasn't checked systematically, but donors' levels deeper than 0.1 eV were 0.3 eV from measured ones on average, and anion vacancies' 0.5 eV; it binds localised holes less deeply than our study in r²SCAN, by up to 2 eV in the widest gaps."}, "notes": ["Charges from +2 to −2 were calculated, in a supercell of 84 atoms whose images lie 10.6 Å apart. There, at one mean-value k-point, away from Γ, VASP relaxed 19 defect structures with PBEsol, and then, with r²SCAN+rVV10, the best at each charge that the defect held. A relaxation stops, often at its first step in the second functional, once it is predicted to gain under 4 meV more in the first or 8 meV in the second, and that gain is counted. One that runs out of steps may have up to 50 meV left. The size correction (after Kumagai and Oba) uses a static permittivity of 9.6 to 13.7 by axis. Of three sites it is on the one that is lowest at a charge of 0, by 0.03 and 0.37 eV in PBEsol. Its other charges were started only there, and on another site its levels may differ.", "An electron that might trap itself beside it wasn't sought. Only the nearest neighbours are listed, so longer bonds may be left out.", "In such a compound of Tl, HSE06's gap may be too wide as well as too narrow, and the levels' depths err with it.", "The remaining notes are on the crystal's structure and ground state.", "The gap in r²SCAN+rVV10 is typically 20 to 30% too narrow, by our tests.", "With spin–orbit coupling a gap in r²SCAN+rVV10 is usually too narrow, so it needn't be nearer the real one than the gap without."], "caution": "Some of these results are doubtful; see the notes after them.", "structure": {"cell": {"a": 14.194, "b": 5.006, "c": 5.317, "beta": 90.73}, "sites": [["Li", "4c", 0.2483, 0, 0.1843], ["Tl", "4c", 0.0891, 0.0319, 0.7497], ["H", "4c", 0.0568, 0.6013, 0.2177], ["P", "4c", 0.1429, 0.4919, 0.3083], ["O", "4c", 0.1362, 0.1904, 0.268], ["O", "4c", 0.1494, 0.5633, 0.5871], ["O", "4c", 0.2202, 0.6218, 0.1512]], "relaxed_in": "r²SCAN+rVV10", "starting_structure": "a measured one from the Crystallography Open Database"}, "values": {"host_band_gap_eV": 5.14, "stable_charges": null, "transition_levels": [{"charges": "+1/0", "above_valence_band_eV": 0.87, "below_conduction_band_eV": 4.27}, {"charges": "0/-1", "above_valence_band_eV": null, "below_conduction_band_eV": null}, {"charges": "-1/-2", "above_valence_band_eV": null, "below_conduction_band_eV": null}]}, "ground_state": {"method": "r²SCAN+rVV10", "program": "our DFT code", "energy_above_hull_meV_per_atom": 1, "magnetic_order": "none"}, "notes_on_the_results": {"notes": ["VASP then ran HSE06 on five of the defect's structures and on the perfect cell, with the atoms held. Those are the states that were stable in r²SCAN or might become so, and the hybrid hasn't tested any other charge. The valence-band top is the perfect cell's highest level, moved by r²SCAN's step from its k-point to the true top, and the gap of 5.1 eV is HSE06's by our DFT code. These values leave out spin–orbit coupling, which narrows the ground state's gap by 0.39 eV.", "The study in r²SCAN has these doubts. At a charge of −1, but for the move of the conduction-band bottom to HSE06's, electrons are bound hardly more deeply than in the perfect crystal, if at all, and may lie on the host. So that charge isn't counted. By this method a hole also traps itself in the perfect crystal, by 0.78 eV, so no more than the rest of its depth binds it to the defect. Whether a charge more negative than 0 is stable isn't known, since that turns on an energy that this method can't give. The hybrid ran only on its structures, so a level beside a charge of −1 isn't settled here either.", "As the Fermi level rises through the gap, the defect's charge seems to go from +1 to 0, then −1, then −2. (+1/0) lies 0.87 eV above the valence-band top and 4.27 eV below the conduction-band bottom. (0/−1) isn't settled, and came out 4.76 eV above the valence-band top and 0.37 eV below the conduction-band bottom. (−1/−2) isn't settled, and came out 4.84 eV above the valence-band top and 0.30 eV below the conduction-band bottom.", "Counting from the valence-band top, the study from r²SCAN+rVV10's energies, in the same gap, has (+1/0) at 1.22 eV; (0/−1) at 4.65 eV; (−1/−2) at 4.65 eV. That study's energy at a charge of +1 isn't plain r²SCAN's, whose self-interaction tends to spread a carrier. The trapped hole's energy is taken from its orbital, as calculated in the same structure without that carrier. Not all of that study's levels are settled.", "At a charge of 0, it has 1 P at 2.01 Å and 1 Li at 2.41 Å, where O had 1 P at 1.53 Å and 1 Li at 1.91 Å, and lies 0.5 Å off the site. At a charge of −1, with one unpaired electron and 69% of the atoms' spin on two Tl, it has 1 P at 2.01 Å and 1 Li at 2.37 Å, where O had 1 P at 1.53 Å and 1 Li at 1.91 Å, and lies 0.5 Å off the site. At a charge of +1, with one unpaired electron and 64% of the atoms' spin on one Tl and one S, it has 1 P at 2.06 Å and 1 Li at 2.49 Å, where O had 1 P at 1.53 Å and 1 Li at 1.91 Å, and lies 0.6 Å off the site. At a charge of −2, it has 1 Li at 2.39 Å, 3 H at 2.49 to 2.80 Å and 2 Tl at 2.59 to 2.84 Å, where O had 1 P at 1.53 Å, 1 Li at 1.91 Å, 1 H at 2.36 Å and 2 Tl at 2.65 to 2.93 Å (of which 1 P is now 3.23 Å away), and lies 0.9 Å off the site, and one P atom has moved 1.2 Å away from the defect's site.", "With self-interaction taken out, the study in r²SCAN traps a hole 1.22 eV from the valence-band top, at a charge of +1. Methods can differ by half an eV or more on such a carrier, even on one structure.", "At a charge of −2 at least one starting structure didn't settle, or rearranged the whole cell, and is left out."]}, "run_times": {"this_property": ["Our DFT code, r²SCAN single point, 2 runs (14 atoms): 11 s (60 k-points) and 19 s (192 k-points) on 4 vCPUs (AMD EPYC).", "Our DFT code, r²SCAN single point with band energies, 2 runs (14 atoms, 60 k-points): 8 s (bands at 68 k-points) and 11 s (bands at 110 k-points) on 16 vCPUs (AMD EPYC).", "Our DFT code, HSE06 single point with band energies (14 atoms, 36 k-points, bands at 7 k-points): 58 s on 16 vCPUs (Intel Xeon).", "Our DFT code, r²SCAN single point with band energies (14 atoms, 100 k-points, bands at 4 k-points): 15 s on 4 vCPUs (Intel Xeon).", "Our DFT code, r²SCAN DFPT Γ-point phonons, permittivity and Born charges with their ground state (14 atoms, 60 k-points, further k-points of its own for the field's response): 39 s on 16 vCPUs (Intel Xeon).", "pydefect, finite-size charge corrections, 34 runs: 2 to 4 s each on 4 vCPUs, summing to 95 s.", "Its runs, timed or not, include those on the perfect crystal, and the semilocal search for the defect's structures."]}}